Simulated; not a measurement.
{"formula": "SrCaCr2O8", "space_group": "I-4m2", "property": "Seebeck coefficient against doping and temperature", "of": {"carriers": "electrons"}, "method": {"name": "Boltzmann equation at a constant relaxation time, on r²SCAN's bands with spin–orbit coupling", "program": "The DFT code and BoltzTraP2 26.3.1", "known_error": "In our only tests with gaps over 1 eV in r²SCAN, on three oxides and TiCoSb, whose gaps reach 2.2 eV, it fell short of all 14 measured coefficients, typically by a third."}, "notes": ["BoltzTraP2 interpolated the bands from 77 k-points that symmetry leaves distinct, and misses further points near the edges by about 1 meV.", "Each mass is that of one parabolic band with as many electrons and the same conductivity or Seebeck coefficient.", "The values without an axis are for grains of all orientations side by side.", "While one sign of carrier conducts, the coefficient depends on how the relaxation time changes with energy, and not on its length. The second set of values has scattering in proportion to the density of states, which in doped crystals missed measurements by more, nearly always falling short, and sometimes had the wrong sign.", "The highest power factor is sought among the dopings of 10¹⁷ to 10²¹ per cm³ that give the coefficient the carriers' own sign, and leave the Fermi level within 0.5 eV of the gap.", "Doping only moves the Fermi level in the static crystal's bands, which is crude at 10²¹ per cm³. Phonon drag and polarons are left out, and whether the crystal can be so doped or so heated isn't calculated.", "The remaining notes are on the crystal's structure and ground state.", "In a chromate or an alkali metal's vanadate, the gap in r²SCAN can be too wide, as four were by 15 to 23% in our tests."], "values": {"net_doping_per_cm3": [1e+18, 1e+19, 1e+20, 1e+21], "seebeck_coefficient_microvolt_per_K": {"300 K": [-541, -344, -161, -46], "600 K": [-634, -437, -244, -89], "900 K": [-694, -496, -301, -129]}, "seebeck_coefficient_with_scattering_by_density_of_states_microvolt_per_K": {"300 K": [-486, -291, -116, -14], "600 K": [-576, -378, -188, -33], "900 K": [-630, -432, -237, -61]}, "seebeck_coefficient_by_axis_microvolt_per_K": {"a": {"300 K": [-542, -345, -162, -46], "600 K": [-635, -438, -245, -89], "900 K": [-694, -496, -301, -128]}, "c": {"300 K": [-540, -343, -160, -44], "600 K": [-633, -435, -243, -90], "900 K": [-694, -496, -301, -132]}}, "conductivity_over_relaxation_time_1e18_per_ohm_m_s": {"300 K": [0.018, 0.18, 1.8, 14], "600 K": [0.016, 0.16, 1.6, 13], "900 K": [0.013, 0.13, 1.3, 10]}, "conductivity_over_relaxation_time_by_axis_1e18_per_ohm_m_s": {"a": {"300 K": [0.018, 0.18, 1.7, 14], "600 K": [0.016, 0.16, 1.6, 13], "900 K": [0.013, 0.13, 1.3, 10]}, "c": {"300 K": [0.019, 0.19, 1.8, 14], "600 K": [0.017, 0.17, 1.6, 13], "900 K": [0.014, 0.14, 1.3, 11]}}, "fermi_level_above_the_conduction_band_bottom_eV": {"300 K": [-0.1, -0.04, 0.04, 0.22], "600 K": [-0.26, -0.13, -0.01, 0.19], "900 K": [-0.44, -0.26, -0.08, 0.15]}, "conductivity_mass_in_electron_masses": {"300 K": [1.5, 1.5, 1.6, 2.0], "600 K": [1.7, 1.7, 1.8, 2.2], "900 K": [2.1, 2.1, 2.1, 2.7]}, "seebeck_mass_in_electron_masses": {"300 K": [1.4, 1.4, 1.5, 1.5], "600 K": [1.5, 1.5, 1.5, 1.6], "900 K": [1.6, 1.6, 1.6, 1.7]}, "highest_power_factor_over_relaxation_time_1e10_W_per_m_K2_s": {"300 K": 4.7, "600 K": 12, "900 K": 18}, "doping_at_that_power_factor_per_cm3": {"300 K": 2e+20, "600 K": 4e+20, "900 K": 6e+20}, "seebeck_coefficient_at_that_power_factor_microvolt_per_K": {"300 K": -133, "600 K": -148, "900 K": -162}, "gap_of_these_bands_eV": 2.68}, "structure": {"cell": {"a": 7.393, "c": 6.391}, "sites": [["Sr", "2a", 0, 0, 0], ["Ca", "2c", 0, 0.5, 0.25], ["Cr", "2b", 0, 0, 0.5], ["Cr", "2d", 0, 0.5, 0.75], ["O", "8i", 0.1786, 0, 0.653], ["O", "8i", 0.3262, 0, 0.0911]], "relaxed_in": "r²SCAN", "starting_structure": "a calculated one from the Alexandria database"}, "ground_state": {"method": "r²SCAN", "program": "dft", "energy_above_hull_meV_per_atom": 16, "magnetic_order": "none"}, "notes_on_the_results": {"notes": ["The bands have a gap of 2.68 eV, against a gap of 2.68 eV without spin–orbit coupling.", "Within 0.3 eV of their bottom, the conduction bands have minima at Γ (one valley)."]}, "run_times": {"this_property": ["r²SCAN+SOC single point with band energies, 2 runs (12 atoms, 45 k-points): 13 s (bands at 30 k-points) and 20 s (bands at 71 k-points) on 16 vCPUs (AMD EPYC).", "BoltzTraP2, band interpolation and Boltzmann transport (12 atoms, 24 bands, 77 irreducible k-points): 11 s on 4 vCPUs (Intel Xeon).", "BoltzTraP2, band interpolation and search for valleys (12 atoms, 24 bands, 77 irreducible k-points): 3 s on 4 vCPUs (AMD EPYC).", "Together these used 9.7 vCPU-minutes."]}}